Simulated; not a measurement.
{"formula": "YP5", "space_group": "P2_1/m", "property": "orbital make-up of the electronic states", "method": {"name": "r²SCAN, with Löwdin's projections of the states", "program": "our DFT code", "known_error": "In our tests on 61 crystals, our DFT code and VASP agreed within 0.05 eV on a centre and 1 point on a share nine times in ten, but another choice of orbitals often changes a share by 10 to 60% of itself, and typically moves a centre by 0.1 eV, or by 0.3 for an early metal's d and 0.7 for a metal's p."}, "notes": ["Our DFT code projects the states on free atoms' orbitals, made orthogonal by Löwdin's method, and our own script averages over energy, so counts and shares are approximate.", "A shell's centre is the mean energy of the middle 80% of its filled states, over all its element's atoms, and its marks are the means around their 10% and 90% points. Its count includes its share of the bonds, so a formally empty shell has one too.", "Energies are from the valence-band top, and states are counted down to −17 eV. A shell may have gaps between its marks, so its centre is a mean and needn't be a level. Weight in a distant band can pull a mark far out, and the centre too.", "The shares of the highest filled and the lowest empty state are means over any states that are degenerate with them. Those within 0.3 eV can differ, since a flatter band nearby can outweigh that state.", "The rest of the states lies in shells that aren't named, such as most elements' outer s, or in no orbital, as between the atoms. Most metals' empty p shells aren't projected on, so their neighbours' counts and shares take in part of that weight.", "The d shell of Y is wide enough to take in part of the neighbours' states, so its weight in the filled states can be too high."], "caution": "The crystal's structure or ground state is in some doubt; see the notes after the results.", "values": {"filled_shells": {"Y 4d": {"electrons_per_atom": 1.8, "centre_eV": -2.75, "lower_mark_eV": -9.1, "upper_mark_eV": -0.7}, "P 3p": {"electrons_per_atom": 3.5, "centre_eV": -3.8, "lower_mark_eV": -9.6, "upper_mark_eV": -1.0}}, "shares_within_0.3_eV_of_the_valence_band_top_percent": {"P 3p": 83, "Y 4d": 13, "the rest": 5}, "shares_within_0.3_eV_of_the_conduction_band_bottom_percent": {"P 3p": 55, "Y 4d": 20, "the rest": 25}, "shares_of_the_highest_filled_state_percent": {"P 3p": 81, "Y 4d": 15, "the rest": 3}, "shares_of_the_lowest_empty_state_percent": {"P 3p": 54, "Y 4d": 19, "the rest": 27}}, "structure": {"cell": {"a": 4.97, "b": 9.419, "c": 5.367, "beta": 102.24}, "sites": [["Y", "2e", 0.0031, 0.25, 0.3476], ["P", "2e", 0.2811, 0.25, 0.8938], ["P", "4f", 0.288, 0.5287, 0.4035], ["P", "4f", 0.3846, 0.5919, 0.0456]], "relaxed_in": "r²SCAN", "starting_structure": "a calculated one from the Materials Project"}, "ground_state": {"method": "r²SCAN", "program": "our DFT code", "energy_above_hull_meV_per_atom": 0, "magnetic_order": "none"}, "notes_on_the_results": {"notes": ["The remaining notes are on the crystal's structure and ground state.", "In r²SCAN, a gap as narrow as this crystal's is often half the real one, or less."]}, "run_times": {"this_property": ["Our DFT code, r²SCAN single point with density of states (12 atoms, 108 k-points, 792-point k-mesh for the density of states): 28 s on 16 vCPUs (Intel Xeon)."]}}